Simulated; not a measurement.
{"formula": "Ca8Au2Bi", "space_group": "C2/m", "property": "orbital make-up of the electronic states", "method": {"name": "r²SCAN, with Löwdin's projections of the states", "program": "our DFT code", "known_error": "In our tests on 61 crystals, our DFT code and VASP agreed within 0.05 eV on a centre and 1 point on a share nine times in ten, but another choice of orbitals often changes a share by 10 to 60% of itself, and typically moves a centre by 0.1 eV, or by 0.3 for an early metal's d and 0.7 for a metal's p."}, "notes": ["Our DFT code projects the states on free atoms' orbitals, made orthogonal by Löwdin's method, and our own script averages over energy, so counts and shares are approximate.", "A shell's centre is the mean energy of the middle 80% of its filled states, over all its element's atoms, and its marks are the means around their 10% and 90% points. Its count includes its share of the bonds, so a formally empty shell has one too.", "Energies are from the Fermi level, and states are counted down to −12 eV, or −17 for Bi 6s and Bi 6p. A shell may have gaps between its marks, so its centre is a mean and needn't be a level. Weight in a distant band can pull a mark far out, and the centre too.", "Densities of states are of both spins, and are converged to about 5%, except beside narrow peaks and in dips. Those at the Fermi level are averaged over about 0.1 eV, so beside a steep edge they take in its tail.", "The rest of the states lies in shells that aren't named, such as most elements' outer s, or in no orbital, as between the atoms. Most metals' empty p shells aren't projected on, so their neighbours' counts and shares take in part of that weight.", "The empty d shell of Ca is projected on for the shares, and not for the counts.", "The d shell of Ca is wide enough to take in part of the neighbours' states, so its weight at the Fermi level can be too high.", "These states are calculated without spin–orbit coupling, which would split Au 5d and Bi 6p."], "structure": {"cell": {"a": 9.381, "b": 13.939, "c": 5.661, "beta": 103.96}, "sites": [["Ca", "4g", 0, 0.2421, 0], ["Ca", "4i", 0.3826, 0, 0.2009], ["Ca", "8j", 0.1998, 0.1336, 0.5882], ["Au", "4h", 0, 0.3143, 0.5], ["Bi", "2a", 0, 0, 0]], "relaxed_in": "r²SCAN", "starting_structure": "a calculated one from the Alexandria database"}, "values": {"filled_shells": {"Au 5d": {"electrons_per_atom": 9.8, "centre_eV": -4.95, "lower_mark_eV": -5.1, "upper_mark_eV": -4.8}, "Bi 6s": {"electrons_per_atom": 1.9, "centre_eV": -11.04, "lower_mark_eV": -11.1, "upper_mark_eV": -9.2}, "Bi 6p": {"electrons_per_atom": 4.9, "centre_eV": -2.62, "lower_mark_eV": -3.3, "upper_mark_eV": -1.1}}, "states_at_the_fermi_level_per_eV_per_atom": 0.54, "mean_states_per_eV_per_atom_in_ranges_from_the_fermi_level": {"−1.5 to 0 eV": 0.52, "−0.3 to 0 eV": 0.48, "0 to 0.3 eV": 0.79, "0 to 1.5 eV": 1.04}, "shares_at_the_fermi_level_percent": {"Ca 3d": 59, "Bi 6p": 2, "Au 5d": 1, "the rest": 37}, "states_at_the_fermi_level_per_eV_per_atom_of_its_element": {"Ca 3d": 0.44, "Au 5d": 0.036, "Bi 6s": 0.018, "Bi 6p": 0.13}}, "ground_state": {"method": "r²SCAN", "program": "our DFT code", "energy_above_hull_meV_per_atom": 88, "magnetic_order": "none"}, "notes_on_the_results": {"notes": ["Within 1.5 eV of the Fermi level the density of states, per eV and atom and averaged over about 0.1 eV, is highest (1.29) at +1.20 eV. Within 1.5 eV of the Fermi level it is lowest (0.43) at −0.85 eV."]}, "run_times": {"this_property": ["Our DFT code, r²SCAN single point with density of states, 2 runs (11 atoms, 175 k-points, 972-point k-mesh for the density of states): 45 to 51 s each on 16 vCPUs (AMD EPYC).", "Of these, the runs added for the analysis of the shells (methods run: r²SCAN) used 14 vCPU-minutes.", "Of these, the runs added for the analysis of the Fermi level (methods run: r²SCAN) used 12 vCPU-minutes.", "A calculation may also rest on runs that weren't added for it."]}}